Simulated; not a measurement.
{"formula": "CdZnGe2P4", "space_group": "I-4", "property": "infrared spectrum", "method": {"name": "r²SCAN, from the harmonic vibrations at Γ and the Born charges", "program": "dft", "known_error": "In our tests of r²SCAN on 200 measured infrared and Raman lines of 41 crystals, half of the frequencies were within 1.6% and nine in ten within 7%, soft ones worst, but no intensity was compared with a measurement."}, "notes": ["By symmetry, the optical modes are 3A, seen in Raman spectra alone; and 6B + 6E, seen in both Raman and infrared spectra.", "Only a few kinds of bond are examined in naming a mode's motion, so it may also stretch others.", "The lines are at their harmonic, transverse frequencies. Stability away from Γ wasn't calculated. Intensities are areas, averaged over directions and for a mole of the formula as it's written. A relative one has the largest as 100, and is null where symmetry forbids the line. Brackets give the direction of the field that is absorbed. Only the main shares of the kinetic energy are given.", "The remaining notes are on the crystal's structure and ground state.", "The gap in r²SCAN is typically 20 to 30% too narrow, by our tests."], "values": {"infrared_active_lines": 12, "strongest_line_cm-1": 350, "its_intensity_km_per_mol": 731, "total_intensity_km_per_mol": 2152, "highest_polar_longitudinal_frequency_cm-1": 399, "lines": [{"frequency_cm-1": 80, "symmetry": "E (⊥ c)", "relative_intensity": 0, "raman_active": true, "kinetic_energy": "Cd 45%, Zn 26%, P 17%"}, {"frequency_cm-1": 95, "symmetry": "B (∥ c)", "relative_intensity": 0, "raman_active": true, "kinetic_energy": "Cd 61%, Ge 26%"}, {"frequency_cm-1": 116, "symmetry": "B (∥ c)", "relative_intensity": 0, "raman_active": true, "kinetic_energy": "Zn 60%, Ge 30%"}, {"frequency_cm-1": 134, "symmetry": "E (⊥ c)", "relative_intensity": 2, "raman_active": true, "kinetic_energy": "Ge 55%, Zn 20%, P 17%"}, {"frequency_cm-1": 190, "symmetry": "E (⊥ c)", "relative_intensity": 6, "raman_active": true, "kinetic_energy": "Ge 51%, Zn 29%"}, {"frequency_cm-1": 233, "symmetry": "B (∥ c)", "relative_intensity": 0, "raman_active": true, "kinetic_energy": "Ge 74%"}, {"frequency_cm-1": 305, "symmetry": "E (⊥ c)", "relative_intensity": 36, "raman_active": true, "kinetic_energy": "P 84%", "motion": "stretches Zn–P"}, {"frequency_cm-1": 308, "symmetry": "A", "relative_intensity": null, "raman_active": true, "kinetic_energy": "P 100%", "motion": "stretches Zn–P"}, {"frequency_cm-1": 312, "symmetry": "B (∥ c)", "relative_intensity": 67, "raman_active": true, "kinetic_energy": "P 78%"}, {"frequency_cm-1": 320, "symmetry": "A", "relative_intensity": null, "raman_active": true, "kinetic_energy": "P 100%"}, {"frequency_cm-1": 350, "symmetry": "E (⊥ c)", "relative_intensity": 100, "raman_active": true, "kinetic_energy": "P 70%, Ge 26%", "motion": "stretches Ge–P"}, {"frequency_cm-1": 354, "symmetry": "A", "relative_intensity": null, "raman_active": true, "kinetic_energy": "P 100%", "motion": "stretches Ge–P"}, {"frequency_cm-1": 366, "symmetry": "B (∥ c)", "relative_intensity": 4, "raman_active": true, "kinetic_energy": "P 87%", "motion": "stretches Ge–P"}, {"frequency_cm-1": 372, "symmetry": "E (⊥ c)", "relative_intensity": 58, "raman_active": true, "kinetic_energy": "P 77%, Ge 23%", "motion": "stretches Ge–P"}, {"frequency_cm-1": 392, "symmetry": "B (∥ c)", "relative_intensity": 22, "raman_active": true, "kinetic_energy": "P 81%, Ge 18%", "motion": "stretches Ge–P"}]}, "structure": {"cell": {"a": 5.594, "c": 10.817}, "sites": [["Cd", "2a", 0, 0, 0], ["Zn", "2c", 0, 0.5, 0.25], ["Ge", "2b", 0, 0, 0.5], ["Ge", "2d", 0, 0.5, 0.75], ["P", "8g", 0.2311, 0.2379, 0.6302]], "relaxed_in": "r²SCAN", "starting_structure": "a calculated one from the Open Quantum Materials Database"}, "ground_state": {"method": "r²SCAN", "program": "dft", "energy_above_hull_meV_per_atom": 12, "magnetic_order": "none"}, "notes_on_the_results": {"notes": ["The Born charges, as means over directions and each element's atoms, are 1.80 for Cd, 1.80 for Zn, 2.21 for Ge and −2.00 for P."]}, "run_times": {"this_property": ["r²SCAN DFPT Γ-point phonons, permittivity and Born charges with their ground state (8 atoms, 128 k-points, 9×9×9 k-mesh for the density and further k-points of its own for the field's response): 1.7 min on 16 vCPUs (AMD EPYC)."]}}